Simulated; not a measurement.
{"formula": "ScAuSn", "space_group": "F-43m", "property": "point defect", "of": {"defect": "Mg on Sc's site"}, "method": {"name": "HSE06 supercell at one k-point, with the atoms held where r²SCAN left them after a search in PBEsol, and corrected for its size", "program": "VASP 6.6.1, with our DFT code for the band gap and the permittivities, and pydefect 0.10.1 for the correction", "known_error": "Only two deep acceptors' levels were checked, which were 0.06 and 0.13 eV deeper than measured."}, "notes": ["Charges from +1 to −1 were calculated, in a supercell of 48 atoms whose images lie 11.2 Å apart. There, at one mean-value k-point, away from Γ, VASP relaxed eight defect structures with PBEsol, and then, with r²SCAN, the best at each charge that the defect held. A relaxation stops, often at its first step in the second functional, once it is predicted to gain under 4 meV more in the first or 8 meV in the second, and that gain is counted. One that runs out of steps may have up to 50 meV left. The size correction (after Kumagai and Oba) uses a static permittivity of 19.9.", "Only the nearest neighbours are listed, so longer bonds may be left out.", "A shallow level's depth isn't the hybrid's own, since the model takes its mass and permittivity from the study in r²SCAN.", "The remaining notes are on the crystal's structure and ground state.", "In an intermetallic compound, boride, carbide or silicide of a transition metal, the gap in r²SCAN can be too wide as well as too narrow.", "With spin–orbit coupling a gap in r²SCAN is usually too narrow, so it needn't be nearer the real one than the gap without."], "caution": "Some of these results are doubtful; see the notes after them.", "values": {"host_band_gap_eV": 0.31, "stable_charges": [0, -1], "transition_levels": [{"charges": "0/-1", "above_valence_band_eV": 0.03, "below_conduction_band_eV": 0.28, "kind": "shallow acceptor"}]}, "structure": {"cell": {"a": 6.464}, "sites": [["Sc", "4a", 0, 0, 0], ["Au", "4c", 0.25, 0.25, 0.25], ["Sn", "4b", 0.5, 0.5, 0.5]], "relaxed_in": "r²SCAN", "starting_structure": "a measured one from the Crystallography Open Database"}, "ground_state": {"method": "r²SCAN", "program": "our DFT code", "energy_above_hull_meV_per_atom": 0, "magnetic_order": "none"}, "notes_on_the_results": {"notes": ["VASP then ran HSE06 on two of the defect's structures and on the perfect cell, with the atoms held. Those are the states that were stable in r²SCAN or might become so, and the hybrid hasn't tested any other charge. The valence-band top is the perfect cell's highest level, moved by r²SCAN's step from its k-point to the true top, and the gap of 0.3 eV is HSE06's by our DFT code. These values leave out spin–orbit coupling, which narrows the ground state's gap by 0.14 eV.", "As the Fermi level rises through the gap, the defect's charge goes from 0 to −1. (0/−1) is shallow: no deeper state of its hole was found, and a hydrogen-like model with a calculated band mass of 0.82 free-electron masses binds it by roughly 0.028 eV. No positive state was found to be stable in the gap.", "Counting from the valence-band top, the study from r²SCAN's energies, in the same gap, has (0/−1) shallow, about 0.028 eV from the valence-band top by a hydrogen-like model.", "At a charge of −1, it has 4 Au at 2.81 Å and 6 Sn at 3.23 Å, where Sc had 4 Au at 2.80 Å and 6 Sn at 3.23 Å.", "In HSE06 some of the charge is in a band at a charge of 0, so that state is left out.", "These further numbers aren't settled. A state at a charge of 0 isn't counted, since some of the charge is in a band. If it is counted, then by HSE06's own states, at 0 and −1, (0/−1) lies 0.05 eV inside the valence band. The energy of so spread a hole depends on the cell. At its one k-point, the perfect crystal's highest filled level lies 0.34 eV below the valence-band top, and the hole gains up to 0.12 eV by exchange with itself."]}, "run_times": {"this_property": ["Our DFT code, r²SCAN single point (3 atoms, 5×5×5 k-mesh): 7 s on 4 vCPUs (AMD EPYC).", "Our DFT code, HSE06 single point with band energies (3 atoms, 6×6×6 k-mesh, bands at 1 k-point): 11 s on 16 vCPUs (AMD EPYC).", "Our DFT code, r²SCAN single point with band energies (3 atoms, 7×7×7 k-mesh, bands at 4 k-points): 8 s on 4 vCPUs (AMD EPYC).", "Our DFT code, r²SCAN DFPT Γ-point phonons, permittivity and Born charges with their ground state (3 atoms, 7×7×7 k-mesh, further k-points of its own for the field's response): 19 s on 4 vCPUs (AMD EPYC).", "pydefect, finite-size charge corrections, 8 runs: 2 s each on 4 vCPUs (AMD EPYC), summing to 16 s.", "Its runs, timed or not, include those on the perfect crystal, and the semilocal search for the defect's structures."]}}